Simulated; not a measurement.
{"formula": "ZnH2Se2O8", "space_group": "P2_1/c", "property": "Seebeck coefficient against doping and temperature", "of": {"carriers": "electrons"}, "method": {"name": "Boltzmann equation at a constant relaxation time, on HSE06's bands with spin–orbit coupling, as our own script fitted them to its levels and r²SCAN's", "program": "The DFT code and BoltzTraP2 26.3.1", "known_error": "In our only tests with gaps over 1 eV in r²SCAN, on three oxides and TiCoSb, whose gaps reach 2.2 eV, it fell short of all 14 measured coefficients, typically by a third. Our checks add no k-points between the lines that a note describes, so a value can occasionally be off by several times what they show, above all where many bands cross near an edge, as in a supercell."}, "notes": ["Each mass is that of one parabolic band with as many electrons and the same conductivity or Seebeck coefficient.", "The values without an axis are for grains of all orientations side by side. In so low a symmetry the axes are the conductivity's principal ones, which are found anew at each doping and temperature.", "While one sign of carrier conducts, the coefficient depends on how the relaxation time changes with energy, and not on its length. The second set of values has scattering in proportion to the density of states, which in doped crystals missed measurements by more, nearly always falling short, and sometimes had the wrong sign.", "The highest power factor is sought among the dopings of 10¹⁷ to 10²¹ per cm³ that give the coefficient the carriers' own sign, and leave the Fermi level within 0.5 eV of the gap.", "Doping only moves the Fermi level in the static crystal's bands, which is crude at 10²¹ per cm³. Phonon drag and polarons are left out, and whether the crystal can be so doped or so heated isn't calculated.", "The remaining notes are on the crystal's structure and ground state.", "The gap in r²SCAN is typically 20 to 30% too narrow, by our tests."], "structure": {"cell": {"a": 5.053, "b": 8.673, "c": 8.266, "beta": 118.89}, "sites": [["Zn", "2a", 0, 0, 0], ["H", "4e", 0.4277, 0.0092, 0.6429], ["Se", "4e", 0.3305, 0.6833, 0.2852], ["O", "4e", 0.0388, 0.6347, 0.3068], ["O", "4e", 0.3086, 0.5883, 0.0965], ["O", "4e", 0.3138, 0.6353, 0.7253], ["O", "4e", 0.3474, 0.1442, 0.0333]], "relaxed_in": "r²SCAN", "starting_structure": "a measured one from the Crystallography Open Database"}, "values": {"net_doping_per_cm3": [1e+18, 1e+19, 1e+20, 1e+21], "seebeck_coefficient_microvolt_per_K": {"300 K": [-409, -218, -72, null], "600 K": [-500, -304, -129, null], "900 K": [-554, -357, -172, null]}, "seebeck_coefficient_with_scattering_by_density_of_states_microvolt_per_K": {"300 K": [-364, -176, -46, null], "600 K": [-452, -257, -91, null], "900 K": [-503, -307, -127, null]}, "seebeck_coefficient_by_axis_microvolt_per_K": {"best conducting": {"300 K": [-409, null, null, null], "600 K": [-500, -304, -129, null], "900 K": [-554, -357, -172, null]}, "second": {"300 K": [null, null, -72, null], "600 K": [-500, -305, -129, null], "900 K": [-554, -357, -173, null]}, "third": {"300 K": [-409, -218, -72, null], "600 K": [-500, -304, -128, null], "900 K": [-553, -356, -171, null]}}, "conductivity_over_relaxation_time_1e18_per_ohm_m_s": {"300 K": [0.053, 0.53, 5.1, null], "600 K": [0.051, 0.51, 4.9, null], "900 K": [0.05, 0.49, 4.8, null]}, "conductivity_over_relaxation_time_by_axis_1e18_per_ohm_m_s": {"best conducting": {"300 K": [0.057, null, 5.4, null], "600 K": [0.055, 0.55, 5.3, null], "900 K": [0.053, 0.53, 5.2, null]}, "second": {"300 K": [null, null, 5.2, null], "600 K": [0.053, 0.53, 5.1, null], "900 K": [0.051, 0.51, 5.0, null]}, "third": {"300 K": [0.048, 0.47, 4.5, null], "600 K": [0.046, 0.46, 4.4, null], "900 K": [0.044, 0.44, 4.3, null]}}, "fermi_level_above_the_conduction_band_bottom_eV": {"300 K": [-0.06, 0.01, 0.14, null], "600 K": [-0.17, -0.05, 0.13, null], "900 K": [-0.31, -0.12, 0.1, null]}, "conductivity_mass_in_electron_masses": {"300 K": [0.53, 0.53, 0.56, null], "600 K": [0.55, 0.55, 0.57, null], "900 K": [0.57, 0.57, 0.59, null]}, "seebeck_mass_in_electron_masses": {"300 K": [0.52, 0.52, 0.53, null], "600 K": [0.53, 0.53, 0.53, null], "900 K": [0.53, 0.53, 0.54, null]}, "highest_power_factor_over_relaxation_time_1e10_W_per_m_K2_s": {"300 K": 3.0, "600 K": 8.2, "900 K": 15}, "doping_at_that_power_factor_per_cm3": {"300 K": 3e+19, "600 K": 9e+19, "900 K": 2e+20}, "seebeck_coefficient_at_that_power_factor_microvolt_per_K": {"300 K": -132, "600 K": -134, "900 K": -138}, "gap_of_these_bands_eV": 5.17}, "ground_state": {"method": "r²SCAN", "program": "dft", "energy_above_hull_meV_per_atom": 15, "magnetic_order": "none"}, "notes_on_the_results": {"notes": ["The bands are r²SCAN's, corrected by a fit to HSE06's own levels at 37 k-points. Near the edges the fit misses a point that is left out of it by about 5 meV, on average.", "The bands have a gap of 5.17 eV, against a gap of 3.79 eV in r²SCAN with spin–orbit coupling.", "Within 0.3 eV of their bottom, the conduction bands have minima at Γ (one valley).", "The sums count the calculated bands' states within 1.2 eV of the band edges, with BoltzTraP2's limit on the Fermi function's argument (fd._FD_XMAX) set to 60. For the second set, our script finds the mean squared velocity at each energy in bins of 0.005 meV, on up to eight randomly shifted k-meshes.", "BoltzTraP2 interpolated the bands from 464 k-points that symmetry leaves distinct, and misses further points near the edges by about 1 meV. The crystal's lattice planes lie up to 8.7 Å apart, so each k-point near a band edge was put on a line of 12 across the zone, at right angles to those planes. As a check, the sums were repeated with lines of half as many, and with a Fourier series that is smoother from one line to the next, each time with other random shifts. That changes the given tables of Seebeck coefficients and conductivities by 5% or less, with a coefficient's size taken as at least 86 μV/K and at most 500. Any that it changes by over 5%, or doesn't give, is null, as is an axis's coefficient wherever its conductivity is. So is any mass or power factor that rests on one, or itself changes by over 10%, or whose best doping isn't settled.", "A Seebeck coefficient is also null where the Fermi level would lie over 0.5 eV beyond the gap, which wasn't calculated."]}, "run_times": {"this_property": ["r²SCAN+SOC single point with band energies, 6 runs (26 atoms, 36 k-points): from 13 s (bands at 7 k-points) to 54 s (bands at 53 k-points) on 16 vCPUs (Intel Xeon), summing to 3.5 min.", "Gaussian-process model of a hybrid's correction to the bands, 3 runs: 2 to 3 s each on 4 vCPUs (Intel Xeon), summing to 7 s.", "HSE06+SOC single point with band energies, 3 runs (26 atoms, 12 k-points, light settings): from 1.7 min to 1.9 min (both of those: bands at 9 k-points) on 32 vCPUs (Intel Xeon), summing to 5.3 min.", "r²SCAN+SOC single point with band energies, 4 runs (26 atoms, 36 k-points, bands at 80 k-points): 58 s to 2.4 min each on 16 vCPUs (Intel Xeon), summing to 6.5 min.", "BoltzTraP2, band interpolation and Boltzmann transport, 3 runs (26 atoms, 17 bands): from 23 s to 32 s (both of those: 464 irreducible k-points) on 4 vCPUs (Intel Xeon), summing to 82 s.", "BoltzTraP2, band interpolation and search for valleys (26 atoms, 17 bands, 150 irreducible k-points): 3 s on 4 vCPUs (Intel Xeon).", "Together these used 5.6 vCPU-hours."]}}